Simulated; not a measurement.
{"formula": "La3Cu4", "space_group": "Cmcm", "property": "optical response and colour of a metal", "method": {"name": "r²SCAN", "program": "dft", "known_error": "In our tests on 21 metals, its reflectance near 633 nm missed the measured one by 4 percentage points in the median, but by 19 to 28 in copper, TiN and AuAl₂, and in an earlier test by 38 in VN."}, "notes": ["The spectrum is that of independent particles, without local fields or spin–orbit coupling. The free electrons' damping isn't calculated, but taken as 0.1 eV. The transitions between bands are smeared by 0.1 eV, and their lifetimes, which would smooth peaks and dips, are left out.", "A reflectance is a flat surface's at normal incidence, and the colour is that of its mirror reflection in daylight. They and ε are means over polarisations. The film is free-standing and has that mean ε, and the sunlight is AM1.5G. The sphere is far smaller than the wavelength, and a value for a range is a mean over photon energy.", "r²SCAN puts the filled d bands of Cu too high, so any transitions from them begin too low, in a true metal by some tenths of an eV. r²SCAN misplaces the f levels of La, so the transitions from or to them are unreliable.", "The lowest plasmon is taken as the first energy at which ε₁ rises through zero with an ε₂ under 2, or under 5 if that zero is sharp. The strongest peak of energy loss can lie far higher. Over 8 eV ε₁ often grazes zero, so the plasmon can be many eV wide, and another zero could have counted. Its energy hasn't been tested against measurement."], "structure": {"cell": {"a": 4.471, "b": 10.416, "c": 13.198}, "sites": [["La", "4c", 0, 0.0185, 0.25], ["La", "8f", 0, 0.2659, 0.5996], ["Cu", "4a", 0, 0, 0], ["Cu", "4c", 0, 0.3207, 0.25], ["Cu", "8f", 0, 0.4448, 0.0838]], "relaxed_in": "r²SCAN", "starting_structure": "a calculated one from the Alexandria database"}, "values": {"unscreened_plasma_energy_of_free_electrons_eV": 2.86, "least_unscreened_plasma_energy_over_polarisations_eV": 2.8, "polarisation_of_plasmon_and_onset": "none, as they are those of the mean ε", "lowest_plasmon_eV": 11.34, "interband_onset_eV": null, "reflectance_percent": {"450 nm": 51, "550 nm": 67, "633 nm": 67, "650 nm": 67}, "permittivity_at_633_nm": {"ε1": -12, "ε2": 19}, "interband_ε2": {"0.5 eV": 105, "0.75 eV": 67, "1 eV": 47, "1.25 eV": 38, "1.5 eV": 31, "2 eV": 18, "3 eV": 9.3, "5 eV": 6.0}, "plasmonic_quality_−ε1/ε2_at_633_nm": 0.65, "colour_CIELAB": {"L*": 85, "a*": -4, "b*": 12, "C*": 13}, "sunlight_absorbed_by_an_opaque_piece_percent": 34, "daylight_through_a_10_nm_film_percent": 27, "width_of_hyperbolic_range_eV": 0.0, "absorption_of_a_small_sphere_in_water_um2_per_um3": {"400 to 700 nm": 22, "700 to 1350 nm": 4.0}, "mean_interband_ε2_from_800_to_2500_nm": 54}, "ground_state": {"method": "r²SCAN", "program": "dft", "energy_above_hull_meV_per_atom": 38, "magnetic_order": "none"}, "notes_on_the_results": {"notes": ["The free electrons' plasma energy is 2.86 eV (2.8 along a, 2.8 along b and 3.0 along c). With the transitions between bands, the lowest plasmon lies at 11.34 eV, where the mean ε₁ rises through zero and ε₂, with the free electrons' part, is 0.85.", "The mean ε₂ of the transitions between bands is already over 1 at 0.3 eV, the lowest energy that is looked at, so no onset is given. A clear window, in which it stays under 1 just above the plasmon, is looked for only where the plasmon lies under 5 eV.", "At 633 nm, depending on the polarisation, it reflects 63% along a, 69% along b and 70% along c, a contrast of 7 points.", "The absorption of a small sphere of it in water has no strong, clear peak between 0.5 and 5 eV, but rises to 90 μm² per μm³ by 5 eV. The sphere's plasmon needs ε₁ near −3.5 and a small ε₂."]}, "run_times": {"this_property": ["r²SCAN single point with independent-particle optics (14 atoms, 240 k-points, 120-point k-mesh for the optics, 269 bands, k·p interpolation between the k-points): 84 s on 16 vCPUs (AMD EPYC)."]}}